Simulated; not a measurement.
{"formula": "GaSnF4", "space_group": "C2/m", "property": "band gap under pressure", "method": {"name": "r²SCAN, from cells of slightly less and more volume with the shape and atoms relaxed, at 0 K", "program": "dft", "known_error": "In our tests of r²SCAN on nine mostly stiff crystals without moments, the gap's dE/d ln V was on average 1.0 eV from the measured one and its dE/dP 7 meV per GPa, though a soft crystal's error per GPa can be many times that."}, "notes": ["The slopes leave out spin–orbit coupling, which can change them.", "The remaining notes are on the crystal's structure and ground state.", "The gap of a halide in r²SCAN is typically 25 to 35% too narrow, by our tests."], "caution": "Some of these results are doubtful; see the notes after them.", "structure": {"cell": {"a": 14.558, "b": 4.039, "c": 7.294, "beta": 116.92}, "sites": [["Ga", "4i", 0.0115, 0, 0.1753], ["Sn", "4i", 0.2409, 0, 0.764], ["F", "4i", 0.0876, 0, 0.7271], ["F", "4i", 0.1388, 0, 0.4056], ["F", "4i", 0.2751, 0, 0.1202], ["F", "4i", 0.4887, 0, 0.7911]], "relaxed_in": "r²SCAN", "starting_structure": "a calculated one from the Alexandria database"}, "values": {"gap_slope_with_pressure_meV_per_GPa": null, "gap_slope_with_log_volume_eV": null, "least_direct_gap_slope_with_log_volume_eV": 1.05, "hydrostatic_bulk_modulus_GPa": 23.1}, "ground_state": {"method": "r²SCAN", "program": "dft", "energy_above_hull_meV_per_atom": 126, "band_gap_eV": 3.74, "band_gap_with_spin_orbit_eV": 3.73, "magnetic_order": "none"}, "notes_on_the_results": {"notes": ["With 2% less and more volume (steps of 0.02 in ln V), and the shape and atoms relaxed, the pressure changes by +0.51 and −0.42 GPa, which is a bulk modulus of 23.1 GPa. Each 1% of volume changes a by 0.67%, b by 0.02% and c by 0.25%, and the angles too.", "The r²SCAN gap changes by +20 meV when squeezed and by −44 meV when stretched. Those make no single slope. The squeezed side alone gives a dE/d ln V of −0.99 eV and the stretched side −2.22, and neither counts as a result.", "The least direct gap changes by −21 meV when squeezed and by +21 meV when stretched, so its dE/d ln V is 1.05 eV and its dE/dP is −45.6 meV per GPa.", "Its elastic constants didn't settle whether the structure is mechanically stable, and these results are for it with its symmetry kept."]}, "run_times": {"this_property": ["r²SCAN relaxation in a fixed cell, 9 runs (12 atoms, 200 k-points): from 6 s (1 step) to 18 s (6 steps) on 16 vCPUs, summing to 2.0 min.", "r²SCAN single point with band energies, 3 runs (12 atoms, 48 k-points, bands at 37 k-points): 18 to 19 s each on 4 vCPUs (Intel Xeon), summing to 56 s.", "Together these used 36 vCPU-minutes."]}}